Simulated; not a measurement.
{"formula": "Pb2TbUS6", "space_group": "R3", "property": "relaxed structure and formation energy", "method": {"name": "r²SCAN+rVV10", "program": "our DFT code", "known_error": "On compounds of Pa to Cm in our tests, with or without rVV10, it missed over 50 measured formation enthalpies by 0.07 to 0.08 eV per atom and 147 volumes by 2.2% on average. Its competing phases and elements may have used any of our builds. Put on one zero, their energies agreed within 0.13 meV per atom in nine of ten, but about one magnetic run in fifty ended in another state."}, "notes": ["A learned potential took the relaxation's first steps, and DFT finished it. No distortion of lower symmetry was looked for, except any that an order of spins or orbitals brings, so the crystal may be unstable against one.", "The values with spin–orbit coupling rest on a further run, with no atom moved and the spins started along c. All the others leave it out. With Pa to Cm we haven't tested the coupling's effect on the formation energy against measurement, and it can differ much between functionals and between programs.", "The hull is built from a list of measured and predicted phases of these elements, in the same method. Most of those were relaxed by a learned potential and then loosely by DFT, which in a few left the potential's cell as it was.", "A label such as Pb1 counts that element's sites, in the structure's order.", "Our list of phases has no other structure of this formula, so none was compared.", "Tb is calculated as trivalent, with its 4f electrons held in the core, so their moment and levels are left out. Its PAW file is pslibrary's, regenerated with an added f projector that was set by agreement with VASP.", "Holding 4f in the core leaves false steps in formation energy from one lanthanide to the next. The energy above the hull mostly cancels these steps. A frozen 4f shell overstates the lanthanides' contraction. In our r²SCAN tests against measured cells, insulators' volumes were typically 2% too large with Pr or Nd and 1 to 2% too small with Dy to Tm, against 0.5% too large with Y, La or Lu.", "A partly filled 5f shell has several states in r²SCAN, and a calculation can end in one that is up to 0.1 eV per atom above the lowest, with another gap and another ranking of the magnetic orders.", "The moments on uranium are the spins alone, without the orbital moment, which opposes the spin and is usually as large or larger. The real moments on uranium, and their order, may be quite different, or they may vanish.", "Uranium has no stable isotope, so this crystal is radioactive.", "Its gap is called direct or indirect in the zone of the magnetic cell, which is twice as large as the crystal's primitive cell and folds its bands. r²SCAN puts the filled 5f levels of uranium too high and the empty ones too low, so the real gap may be much wider than r²SCAN's.", "In our tests on compounds of Th, Pa and U, spin–orbit coupling's change in the formation energy was up to 0.08 eV per atom more positive in VASP than in our DFT code.", "With spin–orbit coupling a gap in r²SCAN+rVV10 is usually too narrow, so it needn't be nearer the real one than the gap without.", "Its values with spin–orbit coupling are our DFT code's without it, plus the changes that VASP finds in r²SCAN, since our DFT code can't add it with our PAW files that hold 4f electrons in the core.", "r²SCAN+rVV10 can choose the wrong magnetic order, or give one to a crystal that really has none."], "structure": {"cell": {"a": 7.16, "c": 18.008}, "sites": [["Pb", "3a", 0, 0, 0], ["Pb", "3a", 0, 0, 0.4965], ["Tb", "3a", 0, 0, 0.209], ["U", "3a", 0, 0, 0.7057], ["S", "9b", 0.0656, 0.3389, 0.7808], ["S", "9b", 0.0685, 0.7106, 0.2825]], "relaxed_in": "r²SCAN+rVV10", "before_relaxation": {"source": "a calculated one from the Alexandria database", "space_group": "R3", "cell": {"a": 7.188, "c": 18.364}, "sites": [["Pb", "3a", 0, 0, 0], ["Pb", "3a", 0, 0, 0.4972], ["Tb", "3a", 0, 0, 0.2053], ["U", "3a", 0, 0, 0.7024], ["S", "9b", 0.0667, 0.3373, 0.7779], ["S", "9b", 0.0706, 0.7137, 0.2804]]}}, "values": {"formation_energy_eV_per_atom": -1.382, "energy_above_hull_meV_per_atom": 50, "band_gap_eV": 1.38, "gap_is_direct": false, "least_direct_gap_eV": 1.41, "density_g_per_cm3": 6.25, "volume_Å3_per_atom": 26.65, "magnetic_order_without_4f_moments": "antiferromagnetic", "kind_of_order_is_decided_in_this_method": true, "net_moment_without_4f_moments_μB_per_formula_unit": 0.0, "formation_energy_with_spin_orbit_eV_per_atom": -1.328, "band_gap_with_spin_orbit_eV": 1.14, "dimensions_of_bonding": 3, "is_polar": true, "nearest_neighbours_Å": {"U–S": 2.61, "Tb–S": 2.7, "Pb–S": 2.94}, "neighbours": {"Pb1": "6 S (3 at 2.94 and 3 at 2.98 Å)", "Pb2": "6 S (3 at 2.97 and 3 at 2.98 Å)", "Tb": "6 S (3 at 2.70 and 3 at 2.76 Å) [TbS₆ octahedron, angles 86 to 98°]", "U": "6 S (3 at 2.61 and 3 at 2.63 Å) [US₆ octahedron, angles 86 to 96°]", "S1": "1 U at 2.61 Å, 1 Tb at 2.76 Å and 2 Pb at 2.97 and 2.98 Å", "S2": "1 U at 2.63 Å, 1 Tb at 2.70 Å and 2 Pb at 2.94 and 2.98 Å"}, "shortest_distances_of_other_pairs_Å": {"Pb–Tb": 3.76, "Pb–U": 3.77}, "lowest_mixture_of_other_formulas": [{"formula": "PbU2S5", "space_group": "P2_1/c", "share_of_atoms": 0.4, "formation_energy_eV_per_atom": -1.529, "structure_is_from": "the Materials Project"}, {"formula": "PbS", "space_group": "Fm-3m", "share_of_atoms": 0.3, "formation_energy_eV_per_atom": -0.671, "structure_is_from": "the Materials Project"}, {"formula": "TbS2", "space_group": "P2_1/c", "share_of_atoms": 0.3, "formation_energy_eV_per_atom": -2.064, "structure_is_from": "the Materials Project"}], "energy_above_that_mixture_meV_per_atom": 50}, "notes_on_the_results": {"notes": ["Through its 6 S, Pb1 shares a face with 1 Tb, edges with 3 U, and corners with 6 Pb (Pb–S–Pb 117 to 121°) and 3 Tb. Through its 6 S, Pb2 shares a face with 1 U, edges with 3 Tb, and corners with 6 Pb (Pb–S–Pb 117 to 121°) and 3 U. Through its 6 S, Tb shares a face with 1 Pb, edges with 3 Pb, and corners with 3 Pb and 6 U. Through its 6 S, U shares a face with 1 Pb, edges with 3 Pb, and corners with 3 Pb and 6 Tb.", "The formation energy is relative to fcc Pb, hcp Tb (taken without spin, though weak 5d moments would lower that metal by about 20 meV per atom in r²SCAN with 4f frozen), α-U and orthorhombic S₈.", "The spins lie 7.2 Å or more apart and hardly couple, so they would be paramagnetic at all but the lowest temperatures.", "In VASP's r²SCAN, the gap with spin–orbit coupling is 1.17 eV, against 1.42 eV without it. Its band edges weren't searched for again with spin–orbit coupling, so its gap with that may be too wide."]}, "run_times": {"relaxation_and_ground_state": ["The learned potential PET-OMat, first guess at the structure, which DFT may not use (10 atoms): 8 s on 4 vCPUs (Intel Xeon).", "Our DFT code, r²SCAN+rVV10 single point, 4 runs (10 atoms): from 5 s (50 k-points, light settings) to 11 s (50 k-points, spin-polarised) on 4 vCPUs (AMD EPYC), summing to 32 s.", "Our DFT code, r²SCAN+rVV10 single point, 5 runs (spin-polarised): from 7 s (10 atoms, 162 k-points) to 28 s (20 atoms, 32 k-points, light settings) on 16 vCPUs, summing to 76 s.", "Our DFT code, r²SCAN+rVV10 relaxation (10 atoms, 50 k-points, spin-polarised, 8 steps): 1.7 min on 16 vCPUs (Intel Xeon).", "Our DFT code, r²SCAN+rVV10 single point with band energies, 2 runs (20 atoms, 81 k-points, spin-polarised): 16 s (bands at 10 k-points) and 51 s (bands at 33 k-points) on 16 vCPUs."]}}